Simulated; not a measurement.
{"formula": "MgHfO3", "space_group": "R-3", "property": "band gap", "method": {"name": "HSE06, without phonons or spin–orbit coupling, but for the values that name the coupling", "program": "dft"}, "notes": ["HSE06's band edges were sought on its k-mesh, at points where the ground state's bands lie at or near their edges, and where its own levels pointed to a narrower gap. So a place that symmetry doesn't fix is usually taken from those bands, and is only rough.", "The change that spin–orbit coupling makes to the gap is from HSE06 made self-consistent with it.", "Coordinates of k are in the reciprocal axes of the conventional cell."], "caution": "The crystal's structure or ground state is in some doubt; see the notes after the results.", "values": {"band_gap_eV": 6.76, "gap_type": "indirect, but nearly direct", "valence_top_at": "near k = (0.29, 0.24, 0.38)", "conduction_bottom_at": "near k = (0.22, 0.34, 0.58)", "least_direct_gap_eV": 6.78, "least_direct_gap_at": "near k = (0.23, 0.31, 0.46)", "band_gap_with_spin_orbit_eV": 6.74, "gap_type_with_spin_orbit": "indirect", "least_direct_gap_with_spin_orbit_eV": 6.77}, "structure": {"cell": {"a": 5.303, "c": 14.121}, "sites": [["Mg", "6c", 0, 0, 0.145], ["Hf", "6c", 0, 0, 0.3564], ["O", "18f", 0.0057, 0.3028, 0.2513]], "relaxed_in": "r²SCAN", "starting_structure": "a calculated one from the Alexandria database"}, "ground_state": {"method": "r²SCAN", "program": "dft", "energy_above_hull_meV_per_atom": 56, "band_gap_eV": 5.62, "band_gap_with_spin_orbit_eV": 5.61, "magnetic_order": "none"}, "notes_on_the_results": {"notes": ["At their nearest, the two edges' k-points lie 0.15 Å⁻¹ apart.", "The remaining notes are on the crystal's structure and ground state.", "Another structure of this formula, one from Alexandria in space group R3c, lies 24 meV per atom below the crystal."], "on_the_method": {"known_error": "In our tests on 19 crystals other than halides to which it gave over 6 eV, HSE06 missed the measured gap, mostly an edge of absorption, by 0.65 eV on average, and was usually too narrow."}}, "run_times": {"this_property": ["HSE06 single point with band energies, 2 runs (10 atoms): 15 s (4×4×4 k-mesh, bands at 5 k-points) and 19 s (50 k-points, bands at 3 k-points) on 16 vCPUs (AMD EPYC).", "HSE06+SOC single point with band energies (10 atoms, 50 k-points, bands at 3 k-points): 80 s on 16 vCPUs (AMD EPYC).", "Together these used 30 vCPU-minutes."]}}